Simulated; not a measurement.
{"formula": "Ru3Ir7", "space_group": "C2/m", "property": "optical response and colour of a metal", "method": {"name": "r²SCAN", "program": "dft", "known_error": "In our tests on 21 metals, its reflectance near 633 nm missed the measured one by 4 percentage points in the median, but by 19 to 28 in copper, TiN and AuAl₂, and in an earlier test by 38 in VN."}, "notes": ["The spectrum is that of independent particles, without local fields or spin–orbit coupling. The free electrons' damping isn't calculated, but taken as 0.1 eV. The transitions between bands are smeared by 0.1 eV, and their lifetimes, which would smooth peaks and dips, are left out.", "A reflectance is a flat surface's at normal incidence, and the colour is that of its mirror reflection in daylight. They and ε are means over polarisations. The film is free-standing and has that mean ε, and the sunlight is AM1.5G. The sphere is far smaller than the wavelength, and a value for a range is a mean over photon energy.", "The lowest plasmon is taken as the first energy at which ε₁ rises through zero with an ε₂ under 2, or under 5 if that zero is sharp."], "values": {"unscreened_plasma_energy_of_free_electrons_eV": 8.96, "least_unscreened_plasma_energy_over_polarisations_eV": 8.63, "polarisation_of_plasmon_and_onset": "none, as they are those of the mean ε", "lowest_plasmon_eV": null, "interband_onset_eV": null, "reflectance_percent": {"450 nm": 75, "550 nm": 74, "633 nm": 75, "650 nm": 75}, "permittivity_at_633_nm": {"ε1": -24, "ε2": 42}, "interband_ε2": {"0.5 eV": 74, "0.75 eV": 57, "1 eV": 50, "1.25 eV": 43, "1.5 eV": 43, "2 eV": 40, "3 eV": 21, "5 eV": 6.4}, "plasmonic_quality_−ε1/ε2_at_633_nm": 0.56, "colour_CIELAB": {"L*": 89, "a*": 0, "b*": 0, "C*": 1}, "sunlight_absorbed_by_an_opaque_piece_percent": 21, "daylight_through_a_10_nm_film_percent": 8, "width_of_hyperbolic_range_eV": 0.0, "absorption_of_a_small_sphere_in_water_um2_per_um3": {"400 to 700 nm": 6.6, "700 to 1350 nm": 2.0}, "mean_interband_ε2_from_800_to_2500_nm": 51}, "structure": {"cell": {"a": 13.795, "b": 3.822, "c": 5.408, "beta": 101.27}, "sites": [["Ru", "2a", 0, 0, 0], ["Ru", "4i", 0.2019, 0, 0.5986], ["Ir", "2c", 0, 0, 0.5], ["Ir", "4i", 0.2002, 0, 0.1019], ["Ir", "4i", 0.3993, 0, 0.6999], ["Ir", "4i", 0.4007, 0, 0.2004]], "relaxed_in": "r²SCAN", "starting_structure": "a calculated one from the Alexandria database"}, "ground_state": {"method": "r²SCAN", "program": "dft", "energy_above_hull_meV_per_atom": 5, "magnetic_order": "none"}, "notes_on_the_results": {"notes": ["The free electrons' plasma energy is 8.96 eV (9.2 at 3° from c, 9.0 along b and 8.6 nearly perpendicular to the bc plane). The mean ε₁ first rises through zero at 9.18 eV, but with an ε₂ of 3.0 that is too damped to count as a plasmon. With such a loss a zero counts only if its width is under a fifth of its energy, and this one's width is 5.48 eV. The mean ε has no plasmon up to 24 eV.", "The mean ε₂ of the transitions between bands is already over 1 at 0.3 eV, the lowest energy that is looked at, so no onset is given.", "The absorption of a small sphere of it in water has no strong, clear peak between 0.5 and 5 eV, but rises to 35 μm² per μm³ by 5 eV. The sphere's plasmon needs ε₁ near −3.5 and a small ε₂."]}, "run_times": {"this_property": ["r²SCAN single point with independent-particle optics (10 atoms, 540 k-points, 270-point k-mesh for the optics, 181 bands, k·p interpolation between the k-points): 2.4 min on 16 vCPUs (AMD EPYC)."]}}